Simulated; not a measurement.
{"formula": "NiAl0.233Ga0.767", "space_group": "Pm-3m", "property": "random alloy", "of": {"alloy": "NiAl1-xGax", "x": 0.767}, "method": {"name": "r²SCAN on a special quasirandom cell of 60 atoms, at 0 K and without the entropy of mixing", "program": "The DFT code, and icet 4.0 for the arrangement", "known_error": "We have no test on such alloys, and in our tests on eight alloys of two metals, the mixing energy missed the measured or fitted one by 17 meV per atom on average, and by 48 in Cu–Au."}, "notes": ["Neither end member was found to have moments, and the cell was calculated without spin.", "The distances are means over each shared site's 8 nearest atoms.", "The formation energy is relative to ferromagnetic fcc Ni, fcc Al and α-Ga."], "values": {"mixing_energy_meV_per_atom": -1.6, "interaction_parameter_eV_per_shared_site": -0.017, "formation_energy_eV_per_atom": -0.436, "density_g_per_cm3": 8.29, "volume_Å3_per_atom": 11.87, "volume_above_vegards_law_percent": -0.1, "mean_nearest_neighbour_distances_Å": {"Ni–Al": 2.49, "Ni–Ga": 2.49}}, "structure": {"cell": {"a": 2.874}, "sites": [["Ni", "1a", 0, 0, 0], [{"Al": 0.233, "Ga": 0.767}, "1b", 0.5, 0.5, 0.5]], "relaxed_in": "r²SCAN", "starting_structure": "one between the relaxed NiAl and NiGa, both begun in the structure of NiAl, which is a measured one from the Crystallography Open Database"}, "ground_state": {"method": "r²SCAN", "program": "dft", "energy_above_hull_meV_per_atom": 30}, "notes_on_the_results": {"notes": ["Among measured and predicted phases the hull is of NiGa (P6/mmm) and NiAl (Pm-3m), and lies 32 meV per atom below the end members in this structure, from which the mixing energy is taken.", "The mixing energy takes the end members on the cell's own k-points, and would be −1.1 meV per atom with them on their usual meshes. In our tests on small cells of metals, the k-points left errors of up to 4 meV per atom in the mixing energy.", "The structure is the supercell's average, in NiAl's symmetry, and the atoms lie up to 0.04 Å from its sites. A learned potential took the relaxation's first steps, and DFT finished it.", "The NiGa on the hull lies 41 meV per atom below a measured form, which is in space group Pm-3m (COD 1523760)."]}, "run_times": {"this_property": ["r²SCAN single point, 4 runs (2 atoms): from 3 s (500 k-points, spin-polarised) to 3 s (2,916 k-points, spin-polarised, light settings) on 4 vCPUs (Intel Xeon), summing to 12 s.", "r²SCAN relaxation, 2 runs (2 atoms, 5 steps): 4 s (3,456 k-points) and 5 s (9,826 k-points) on 4 vCPUs (Intel Xeon).", "r²SCAN single point with band energies (2 atoms, 2,048 k-points, bands at 288 k-points): 3 s on 4 vCPUs (Intel Xeon).", "The learned potential PET-OMat, first guess at the structure, which DFT may not use (2 atoms): 8 s on 4 vCPUs (AMD EPYC).", "r²SCAN single point, 6 runs (2 atoms): from 5 s (2,916 k-points, light settings) to 49 s (4,320 k-points) on 4 vCPUs (Intel Xeon), summing to 1.9 min.", "r²SCAN single point (60 atoms, 144 k-points): 11 min on 16 vCPUs (Intel Xeon).", "r²SCAN relaxation, 2 runs (2 atoms): 10 s (3,456 k-points, 6 steps) and 12 s (8,192 k-points, 4 steps) on 4 vCPUs (Intel Xeon).", "r²SCAN relaxation (60 atoms, 60 k-points, 4 steps): 4.3 min on 16 vCPUs (Intel Xeon).", "r²SCAN single point with band energies (2 atoms, 2,048 k-points, bands at 288 k-points): 7 s on 4 vCPUs (Intel Xeon).", "The learned potential PET-MAD, relaxations of the shaken end members, with the choice of their supercell (60 atoms): 38 s on 4 vCPUs (AMD EPYC).", "icet and the learned potential PET-MAD, search for a special quasirandom structure, and its relaxation to start DFT from (60 atoms): 32 s on 4 vCPUs (AMD EPYC).", "Together these used 4.3 vCPU-hours.", "Its runs, timed or not, include those on its pure end members."]}}